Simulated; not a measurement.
{"formula": "Hf2IrIn", "space_group": "P4/mmm", "property": "relaxed structure and formation energy", "method": {"name": "r²SCAN", "program": "dft", "known_error": "On alloys and other crystals with few anions or none in our tests, it missed measured formation enthalpies by 0.05 eV per atom and volumes by 1.5% on average. Its competing phases and elements may have used any of our builds. Put on one zero, their energies agreed within 0.13 meV per atom in nine of ten, but about one magnetic run in fifty ended in another state."}, "notes": ["A learned potential took the relaxation's first steps, and DFT finished it. No distortion of lower symmetry was looked for, except any that an order of spins or orbitals brings, so the crystal may be unstable against one.", "The values with spin–orbit coupling rest on a further run, with no atom moved and the spins started along c. All the others leave it out.", "The hull is built from a list of measured and predicted phases of these elements, in the same method. Most of those were relaxed by a learned potential and then loosely by DFT, which in a few left the potential's cell as it was.", "In our tests the cohesive energies of 22 transition metals missed by 0.4 eV per atom on average, and a compound carries its elements' errors in proportion.", "The states at the Fermi level are averaged over about 0.1 eV.", "The formation energy is relative to hcp Hf, fcc Ir and tetragonal In.", "Our list of phases has no other structure of this formula, so none was compared."], "caution": "Some of these results are doubtful; see the notes after them.", "values": {"formation_energy_eV_per_atom": -0.592, "energy_above_hull_meV_per_atom": 99, "cohesive_energy_eV_per_atom": 6.15, "band_gap_eV": 0.0, "states_at_fermi_level_per_eV_per_atom": 0.58, "unenhanced_sommerfeld_coefficient_mJ_per_K2_per_mol_of_atoms": 1.36, "density_g_per_cm3": 14.25, "volume_Å3_per_atom": 19.35, "magnetic_order": "antiferromagnetic", "kind_of_order_is_decided_in_this_method": true, "net_moment_μB_per_formula_unit": 0.0, "formation_energy_with_spin_orbit_eV_per_atom": -0.595, "band_gap_with_spin_orbit_eV": 0.0, "states_at_fermi_level_with_spin_orbit_per_eV_per_atom": 0.63, "dimensions_of_bonding": 3, "is_polar": false, "nearest_neighbours_Å": {"Hf–Ir": 2.82, "In–In": 3.05}, "neighbours": {"Hf": "4 Ir at 2.82 Å, 4 Hf at 3.05 Å and 4 In at 3.19 Å", "Ir": "8 Hf at 2.82 Å and 4 Ir at 3.05 Å [cuboctahedron]", "In": "4 In at 3.05 Å and 8 Hf at 3.19 Å [cuboctahedron]"}, "lowest_mixture_of_other_formulas": [{"formula": "Hf5Ir2In4", "space_group": "Pbam", "share_of_atoms": 0.393, "formation_energy_eV_per_atom": -0.591, "structure_is_by_analogy": true}, {"formula": "Hf2Ir", "space_group": "Pnma", "share_of_atoms": 0.321, "formation_energy_eV_per_atom": -0.812, "structure_is_from": "OQMD"}, {"formula": "Hf3Ir2In3", "space_group": "P-62m", "share_of_atoms": 0.286, "formation_energy_eV_per_atom": -0.692, "structure_is_from": "OQMD"}], "energy_above_that_mixture_meV_per_atom": 99}, "structure": {"cell": {"a": 3.047, "c": 8.336}, "sites": [["Hf", "2g", 0, 0, 0.2181], ["Ir", "1c", 0.5, 0.5, 0], ["In", "1d", 0.5, 0.5, 0.5]], "relaxed_in": "r²SCAN", "before_relaxation": {"source": "a calculated one from the Alexandria database", "space_group": "P4/mmm", "cell": {"a": 3.068, "c": 8.337}, "sites": [["Hf", "2g", 0, 0, 0.2174], ["Ir", "1c", 0.5, 0.5, 0], ["In", "1d", 0.5, 0.5, 0.5]]}}, "notes_on_the_results": {"notes": ["Only some starts reach its moments, and DFT often gives such a metal moments that the real one lacks, so this one's may not be real."]}, "run_times": {"relaxation_and_ground_state": ["The learned potential PET-MAD, first guess at the structure, which DFT may not use (4 atoms): 16 s on 4 vCPUs (AMD EPYC).", "r²SCAN single point, 17 runs: from 6 s (4 atoms, 384 k-points, light settings) to 70 s (8 atoms, 256 k-points, spin-polarised, light settings) on 4 vCPUs, summing to 8.0 min.", "r²SCAN single point (8 atoms, 1,352 k-points, spin-polarised): 20 s on 16 vCPUs (AMD EPYC).", "r²SCAN relaxation (4 atoms, 432 k-points, spin-polarised, 5 steps): 23 s on 4 vCPUs (AMD EPYC).", "r²SCAN relaxation, 2 runs (4 atoms, 2,704 k-points): 12 s (4 steps) and 22 s (spin-polarised, 6 steps) on 16 vCPUs (AMD EPYC).", "r²SCAN single point with band energies (8 atoms, 1,352 k-points, bands at 162 k-points, spin-polarised): 23 s on 16 vCPUs (AMD EPYC).", "r²SCAN single point with density of states (8 atoms, 162 k-points, 1,296-point k-mesh for the density of states, spin-polarised): 16 s on 16 vCPUs (AMD EPYC).", "r²SCAN+SOC single point with density of states (8 atoms, 162 k-points, 1,296-point k-mesh for the density of states): 50 s on 16 vCPUs (Intel Xeon).", "Together these used 73 vCPU-minutes."]}}